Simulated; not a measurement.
{"formula": "CdAsP", "space_group": "I2_12_12_1", "property": "point defect", "of": {"defect": "Cd vacancy"}, "method": {"name": "r²SCAN supercell at one k-point, searched from several starting structures in PBEsol, corrected for its size, and set against HSE06's band edges", "program": "VASP 6.6.1, with our DFT code for the band edges and the permittivity, and pydefect 0.10.1 for the correction"}, "notes": ["Charges from +2 to −2 were calculated, in a supercell of 48 atoms whose images lie 11.2 Å apart. There, at one mean-value k-point, away from Γ, VASP relaxed 16 defect structures with PBEsol, and then, with r²SCAN, the best at each charge that the defect held. A relaxation stops, often at its first step in the second functional, once it is predicted to gain under 4 meV more in the first or 8 meV in the second, and that gain is counted. One that runs out of steps may have up to 50 meV left. The size correction (after Kumagai and Oba) uses a static permittivity of 13.0 to 17.0 by axis."], "caution": "Some of these results are doubtful; see the notes after them.", "structure": {"cell": {"a": 4.594, "b": 7.627, "c": 8.175}, "sites": [["Cd", "4a", 0.1351, 0, 0.25], ["As", "4b", 0.25, 0.5579, 0], ["P", "4c", 0, 0.25, 0.6711]], "relaxed_in": "r²SCAN", "starting_structure": "a calculated one from the Materials Project"}, "values": {"stable_charges": null, "transition_levels": null, "formation_energy_with_fermi_level_at_valence_band_top_eV": null, "formation_energy_with_fermi_level_in_mid_gap_eV": null}, "ground_state": {"method": "r²SCAN", "program": "our DFT code", "energy_above_hull_meV_per_atom": 30, "magnetic_order": "none"}, "notes_on_the_results": {"notes": ["The band edges are HSE06's, by our DFT code, 1.1 eV apart. Aligned by the mean electrostatic potential, HSE06's valence-band top lies 0.20 eV below r²SCAN's, and its conduction-band bottom 0.12 eV above r²SCAN's, whose gap is 0.83 eV with the supercell's settings. Unless it is said below, a deep level stays put while those edges move, so its depth changes by that edge's shift.", "The defect's levels aren't settled, since at a charge of +2 the whole cell rearranged. Started from the same rearrangement, the perfect supercell gains nothing that matters in PBEsol, so the rearrangement is the defect's own, and reaches too far for this cell.", "The study goes on without counting those runs of the defect, so none of the numbers below is settled. That leaves no calculated state at a charge of +2, though one there may be stable. It may lie far lower, so any formation energy below may be far too high, and any charge beyond those that were calculated is a guess. As the Fermi level rises through the gap, the defect's charge goes from 0 to −2. (0/−2) lies 0.37 eV above the valence-band top and 0.78 eV below the conduction-band bottom. It takes more than one electron at once (negative U), and there the charge −1 lies 0.13 eV higher.", "At a charge of 0, its 2 nearest P (at first 2.62 Å away) move by 0.1 to 0.5 Å inwards, and its 2 nearest As (at first 2.74 Å away) move by up to 0.8 Å inwards, and one As and one P have formed a bond of 2.47 Å. At a charge of −2, its 2 nearest P (at first 2.62 Å away) move about 0.1 Å inwards, and its 2 nearest As (at first 2.74 Å away) move about 0.1 Å inwards.", "Formation energy, not settled: 1.66 eV with the Fermi level in mid-gap (2.07 eV at the valence-band top and 0.51 eV at the conduction-band bottom), under the conditions of growth that favour the defect most, with a chemical potential, counted from the element at 0 K, of −0.45 eV for Cd, in equilibrium with elemental As and solid CdAs₂ from the Materials Project. Under the conditions that favour it least, it costs 0.22 eV more. These energies put the crystal 30 meV per atom above its competing phases of other formulas, which is within the functional's error, so it is taken as level with them, which narrows the chemical potentials' range or fixes them.", "At a charge of 0 the defect can capture an electron from the conduction-band bottom, which frees 0.65 eV. Its luminescence isn't settled, since its levels aren't, so these numbers are only for information. The atoms then move, by 13.7 amu^½ Å in mass-weighted distance, and give 1.28 eV to phonons, which is more than that, so it gives off no light. Of that relaxation, 0.05 eV is the correction for the cell's size, mostly for the ions' polarisation beyond it. The motion and its forces are only those within the cell. By the forces that set off that motion, the phonons' mean energy is 10 meV, and so the Huang–Rhys factor is 122. The two states' parabolas cross 0.08 eV up, which is the classical barrier to capture without light. Any error in HSE06's gap passes into these energies. This capture is at the level (0/−1), 0.50 eV above the valence-band top and 0.65 eV below the conduction-band bottom. That isn't among the levels above, since the state at a charge of −1 misses being stable by 0.13 eV where it comes nearest. In that state, with one unpaired electron and 32% of the atoms' spin on two P, its 2 nearest P (at first 2.62 Å away) move about 0.05 Å inwards, and its 2 nearest As (at first 2.74 Å away) move about 0.05 Å inwards.", "At a charge of +2 at least one starting structure didn't settle, or rearranged the whole cell, and is left out.", "These further numbers aren't settled. A state at a charge of +2 isn't counted, since the whole cell rearranged. If it is counted, then by r²SCAN's own states, at +2, 0, −1 and −2, (+2/0) lies 0.02 eV above the valence-band top.", "The remaining notes are on the crystal's structure and ground state.", "At its size, the gap in r²SCAN is typically 20 to 40% too narrow, by our tests, and can be under half the real one."], "on_the_method": {"known_error": "This sort of defect wasn't checked systematically, but donors' levels deeper than 0.1 eV were 0.4 eV from measured ones on average, and anion vacancies' 0.6 eV; formation energies were 0.5 eV off for Schottky and Frenkel pairs, nearly all in halides, and a like calculation of neutral oxygen vacancies was 0.8 eV off."}}, "run_times": {"this_property": ["Our DFT code, r²SCAN single point (6 atoms, 75 k-points): 4 s on 4 vCPUs (AMD EPYC 9R45).", "Our DFT code, HSE06 single point with band energies (6 atoms, 144 k-points, bands at 2 k-points): 67 s on 16 vCPUs (Intel Xeon).", "Our DFT code, r²SCAN single point with band energies (6 atoms, 144 k-points, bands at 4 k-points): 5 s on 4 vCPUs (AMD EPYC).", "Our DFT code, r²SCAN DFPT Γ-point phonons, permittivity and Born charges with their ground state (6 atoms, 160 k-points, 640-point k-mesh for the density and further k-points of its own for the field's response): 50 s on 16 vCPUs (AMD EPYC).", "pydefect, finite-size charge corrections, 17 runs: 2 to 3 s each on 4 vCPUs (AMD EPYC), summing to 40 s.", "Its runs, timed or not, include those on the perfect crystal, and any on an element, but not those behind its hull of competing phases."]}}